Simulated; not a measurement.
{"formula": "Ba3Mg7In2", "space_group": "P2/m", "property": "optical response and colour of a metal", "method": {"name": "r²SCAN", "program": "dft", "known_error": "In our tests on 21 metals, its reflectance near 633 nm missed the measured one by 4 percentage points in the median, but by 19 to 28 in copper, TiN and AuAl₂, and in an earlier test by 38 in VN."}, "notes": ["The spectrum is that of independent particles, without local fields or spin–orbit coupling. The free electrons' damping isn't calculated, but taken as 0.1 eV. The transitions between bands are smeared by 0.1 eV, and their lifetimes, which would smooth peaks and dips, are left out.", "A reflectance is a flat surface's at normal incidence, and the colour is that of its mirror reflection in daylight. They and ε are means over polarisations. The film is free-standing and has that mean ε, and the sunlight is AM1.5G. The sphere is far smaller than the wavelength, and a value for a range is a mean over photon energy.", "The lowest plasmon is taken as the first energy at which ε₁ rises through zero with an ε₂ under 2, or under 5 if that zero is sharp. The strongest peak of energy loss can lie far higher. Over 8 eV ε₁ often grazes zero, so the plasmon can be many eV wide, and another zero could have counted. Its energy hasn't been tested against measurement."], "values": {"unscreened_plasma_energy_of_free_electrons_eV": 3.21, "least_unscreened_plasma_energy_over_polarisations_eV": 2.27, "polarisation_of_plasmon_and_onset": "in the direction in which the crystal conducts best", "lowest_plasmon_eV": 9.2, "interband_onset_eV": null, "reflectance_percent": {"450 nm": 54, "550 nm": 60, "633 nm": 59, "650 nm": 59}, "permittivity_at_633_nm": {"ε1": -6.0, "ε2": 16}, "interband_ε2": {"0.5 eV": 54, "0.75 eV": 42, "1 eV": 31, "1.25 eV": 24, "1.5 eV": 19, "2 eV": 15, "3 eV": 8.4, "5 eV": 2.5}, "plasmonic_quality_−ε1/ε2_at_633_nm": 0.38, "colour_CIELAB": {"L*": 81, "a*": -1, "b*": 4, "C*": 4}, "sunlight_absorbed_by_an_opaque_piece_percent": 38, "daylight_through_a_10_nm_film_percent": 31, "width_of_hyperbolic_range_eV": 0.0, "absorption_of_a_small_sphere_in_water_um2_per_um3": {"400 to 700 nm": 24, "700 to 1350 nm": 6.5}, "mean_interband_ε2_from_800_to_2500_nm": 32}, "structure": {"cell": {"a": 6.426, "b": 4.9, "c": 12.785, "beta": 100.09}, "sites": [["Ba", "1a", 0, 0, 0], ["Ba", "2m", 0.1586, 0, 0.378], ["Mg", "1e", 0.5, 0.5, 0], ["Mg", "2m", 0.4381, 0, 0.7979], ["Mg", "2n", 0.1609, 0.5, 0.8003], ["Mg", "2n", 0.3823, 0.5, 0.6069], ["In", "2n", 0.3002, 0.5, 0.188]], "relaxed_in": "r²SCAN", "starting_structure": "a calculated one from the Alexandria database"}, "ground_state": {"method": "r²SCAN", "program": "dft", "energy_above_hull_meV_per_atom": 84, "magnetic_order": "none"}, "notes_on_the_results": {"notes": ["The free electrons' plasma energy is 3.21 eV (3.6 along a, 3.5 along b and 2.3 perpendicular to the ab plane). The plasmon is given for light polarised in the direction in which the crystal conducts best. With the transitions between bands, the lowest plasmon lies at 9.20 eV, where that polarisation's ε₁ rises through zero and ε₂, with the free electrons' part, is 0.23.", "For light polarised in the direction in which the crystal conducts best, the ε₂ of the transitions between bands is already over 1 at 0.3 eV, the lowest energy that is looked at, so no onset is given. A clear window, in which it stays under 1 just above the plasmon, is looked for only where the plasmon lies under 5 eV.", "At 633 nm, depending on the polarisation, the reflectance runs from 56 to 62%, a contrast of 6 points.", "The absorption of a small sphere of it in water has no strong, clear peak between 0.5 and 5 eV, but rises to 211 μm² per μm³ by 5 eV. The sphere's plasmon needs ε₁ near −3.5 and a small ε₂.", "From 0.31 eV to 0.74 eV, ε₁ is negative for one polarisation and positive for another. But to count as hyperbolic it has to be larger in size than ε₂ in both, and no such range is 0.05 eV wide. Within that stretch it comes nearest at 0.59 eV, where ε is −30 + 33i along b and 13 + 68i at 5° from c."]}, "run_times": {"this_property": ["r²SCAN single point with independent-particle optics (12 atoms, 168 k-points, 84-point k-mesh for the optics, 187 bands, k·p interpolation between the k-points): 57 s on 16 vCPUs (AMD EPYC)."]}}